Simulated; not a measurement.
{"series": "Ions by the loss of SH from P(SH)ₙ, in the gas", "what_changes": "the number of SH ligands, n", "about": "These values are gathered from the members' own records, and the series may have further members that aren't given here. A pair of members is compared in the methods that have both. The methods disagree on it if two put it in opposite orders, each by more than any stated margin, and it's otherwise too close to tell if one is within that margin. Signs are counted likewise. A percentage is null where the mean size is within the margin. Agreement between methods doesn't show that they're right.", "quantities": [{"quantity": "the threshold at 0 K of dissociative attachment, with the electron on what is lost, in eV", "methods_and_checks": ["A threshold is the least energy that an electron has to bring for the parts at rest, with no barrier or resonance calculated, and a negative one means that the step gives out energy. Single points in PySCF, in a triple-zeta basis with diffuse functions (quadruple zeta for CCSD(T)), on ωB97X-D3(BJ) structures, with a shared spin–orbit shift and, unless the value is vertical, zero-point energy. A member may never have been made. Each ion has the lowest form that any start reached. Other isomers weren't searched for, and may lie lower. Thresholds of attachment aren't checked against measurements."], "members": [{"member": "e⁻ + P(SH) → P + SH⁻", "note": "The singlet of P(SH) lies too close to its triplet to be sure of its spin.", "ωB97M-V": 0.52, "PBE0-D3(BJ)": 0.67, "r²SCAN-D4": 0.64, "B2GP-PLYP-D3(BJ)": 0.48, "CCSD(T)": 0.34}, {"member": "e⁻ + P(SH)2 → P(SH) + SH⁻", "note": "The singlet of P(SH) lies too close to its triplet to be sure of its spin.", "ωB97M-V": 0.54, "PBE0-D3(BJ)": 0.61, "r²SCAN-D4": 0.54, "B2GP-PLYP-D3(BJ)": 0.52, "CCSD(T)": 0.44}, {"member": "e⁻ + P(SH)3 → P(SH)2 + SH⁻", "ωB97M-V": 0.36, "PBE0-D3(BJ)": 0.38, "r²SCAN-D4": 0.26, "B2GP-PLYP-D3(BJ)": 0.35, "CCSD(T)": 0.31}], "agreement": {"margin": 0.05, "all methods": {"on_each_member's_sign": {"agree": 3, "disagree": 0}, "on_each_pair's_order": {"agree": 1, "disagree": 1, "too_close_to_tell": 1}}, "PBE0-D3(BJ) against ωB97M-V": {"on_each_member's_sign": {"agree": 3, "disagree": 0}, "on_each_pair's_order": {"agree": 2, "disagree": 0, "too_close_to_tell": 1}, "mean_difference": 0.08, "mean_absolute_difference_as_percent_of_the_mean_size": 16.9, "mean_absolute_difference_in_changes_between_members_as_percent_of_their_mean_size": 72.2}, "r²SCAN-D4 against ωB97M-V": {"on_each_member's_sign": {"agree": 3, "disagree": 0}, "on_each_pair's_order": {"agree": 2, "disagree": 0, "too_close_to_tell": 1}, "mean_difference": 0.00667, "mean_absolute_difference_as_percent_of_the_mean_size": 15.5, "mean_absolute_difference_in_changes_between_members_as_percent_of_their_mean_size": 122.2}, "B2GP-PLYP-D3(BJ) against ωB97M-V": {"on_each_member's_sign": {"agree": 3, "disagree": 0}, "on_each_pair's_order": {"agree": 2, "disagree": 0, "too_close_to_tell": 1}, "mean_difference": -0.0233, "mean_absolute_difference_as_percent_of_the_mean_size": 4.9, "mean_absolute_difference_in_changes_between_members_as_percent_of_their_mean_size": 16.7}, "CCSD(T) against ωB97M-V": {"on_each_member's_sign": {"agree": 3, "disagree": 0}, "on_each_pair's_order": {"agree": 1, "disagree": 0, "too_close_to_tell": 2}, "mean_difference": -0.11, "mean_absolute_difference_as_percent_of_the_mean_size": 23.2, "mean_absolute_difference_in_changes_between_members_as_percent_of_their_mean_size": 72.2}}}, {"quantity": "the threshold at 0 K of dissociative ionisation, in eV", "methods_and_checks": ["A threshold is the least energy that an electron has to bring for the parts at rest, with no barrier or resonance calculated, and a negative one means that the step gives out energy. Single points in PySCF, in a triple-zeta basis with diffuse functions (quadruple zeta for CCSD(T)), on ωB97X-D3(BJ) structures, with a shared spin–orbit shift and, unless the value is vertical, zero-point energy. A member may never have been made. Each ion has the lowest form that any start reached. Other isomers weren't searched for, and may lie lower. The check that follows covers only the members that are marked as within it. On 16 measured thresholds of dissociative ionisation (of halomethanes, three hydrides and three carbonyls), ωB97M-V is off by a mean of 0.25 eV (2.1%), which passes the limit of 3% that was set beforehand, as do its trends."], "members": [{"member": "e⁻ + P(SH) → P⁺ + SH + 2 e⁻", "note": "The singlet of P(SH) lies too close to its triplet to be sure of its spin.", "ωB97M-V": 13.04, "PBE0-D3(BJ)": 13.38, "r²SCAN-D4": 13.47, "B2GP-PLYP-D3(BJ)": 13.0, "CCSD(T)": 13.08}, {"member": "e⁻ + P(SH)2 → P(SH)⁺ + SH + 2 e⁻", "ωB97M-V": 10.97, "PBE0-D3(BJ)": 11.16, "r²SCAN-D4": 11.11, "B2GP-PLYP-D3(BJ)": 10.95, "CCSD(T)": 10.96}, {"member": "e⁻ + P(SH)3 → P(SH)2⁺ + SH + 2 e⁻", "ωB97M-V": 9.91, "PBE0-D3(BJ)": 10.0, "r²SCAN-D4": 9.87, "B2GP-PLYP-D3(BJ)": 9.87, "CCSD(T)": 9.94}], "agreement": {"margin": 0.05, "all methods": {"on_each_member's_sign": {"agree": 3, "disagree": 0}, "on_each_pair's_order": {"agree": 3, "disagree": 0}}, "PBE0-D3(BJ) against ωB97M-V": {"on_each_member's_sign": {"agree": 3, "disagree": 0}, "on_each_pair's_order": {"agree": 3, "disagree": 0}, "mean_difference": 0.207, "mean_absolute_difference_as_percent_of_the_mean_size": 1.8, "mean_absolute_difference_in_changes_between_members_as_percent_of_their_mean_size": 8.0}, "r²SCAN-D4 against ωB97M-V": {"on_each_member's_sign": {"agree": 3, "disagree": 0}, "on_each_pair's_order": {"agree": 3, "disagree": 0}, "mean_difference": 0.177, "mean_absolute_difference_as_percent_of_the_mean_size": 1.8, "mean_absolute_difference_in_changes_between_members_as_percent_of_their_mean_size": 15.0}, "B2GP-PLYP-D3(BJ) against ωB97M-V": {"on_each_member's_sign": {"agree": 3, "disagree": 0}, "on_each_pair's_order": {"agree": 3, "disagree": 0}, "mean_difference": -0.0333, "mean_absolute_difference_as_percent_of_the_mean_size": 0.3, "mean_absolute_difference_in_changes_between_members_as_percent_of_their_mean_size": 0.6}, "CCSD(T) against ωB97M-V": {"on_each_member's_sign": {"agree": 3, "disagree": 0}, "on_each_pair's_order": {"agree": 3, "disagree": 0}, "mean_difference": 0.02, "mean_absolute_difference_as_percent_of_the_mean_size": 0.2, "mean_absolute_difference_in_changes_between_members_as_percent_of_their_mean_size": 1.6}}}, {"quantity": "the threshold at 0 K of dissociative attachment, with the electron on what remains, in eV", "methods_and_checks": ["A threshold is the least energy that an electron has to bring for the parts at rest, with no barrier or resonance calculated, and a negative one means that the step gives out energy. Single points in PySCF, in a triple-zeta basis with diffuse functions (quadruple zeta for CCSD(T)), on ωB97X-D3(BJ) structures, with a shared spin–orbit shift and, unless the value is vertical, zero-point energy. A member may never have been made. Each ion has the lowest form that any start reached. Other isomers weren't searched for, and may lie lower. Thresholds of attachment aren't checked against measurements."], "members": [{"member": "e⁻ + P(SH) → P⁻ + SH", "note": "The singlet of P(SH) lies too close to its triplet to be sure of its spin.", "ωB97M-V": 2.01, "PBE0-D3(BJ)": 2.1, "r²SCAN-D4": 2.08, "B2GP-PLYP-D3(BJ)": 2.0, "CCSD(T)": 1.91}, {"member": "e⁻ + P(SH)2 → P(SH)⁻ + SH", "ωB97M-V": 1.46, "PBE0-D3(BJ)": 1.51, "r²SCAN-D4": 1.46, "B2GP-PLYP-D3(BJ)": 1.44, "CCSD(T)": 1.37}, {"member": "e⁻ + P(SH)3 → P(SH)2⁻ + SH", "ωB97M-V": 0.91, "PBE0-D3(BJ)": 0.95, "r²SCAN-D4": 0.88, "B2GP-PLYP-D3(BJ)": 0.91, "CCSD(T)": 0.84}], "agreement": {"margin": 0.05, "all methods": {"on_each_member's_sign": {"agree": 3, "disagree": 0}, "on_each_pair's_order": {"agree": 3, "disagree": 0}}, "PBE0-D3(BJ) against ωB97M-V": {"on_each_member's_sign": {"agree": 3, "disagree": 0}, "on_each_pair's_order": {"agree": 3, "disagree": 0}, "mean_difference": 0.06, "mean_absolute_difference_as_percent_of_the_mean_size": 4.1, "mean_absolute_difference_in_changes_between_members_as_percent_of_their_mean_size": 4.5}, "r²SCAN-D4 against ωB97M-V": {"on_each_member's_sign": {"agree": 3, "disagree": 0}, "on_each_pair's_order": {"agree": 3, "disagree": 0}, "mean_difference": 0.0133, "mean_absolute_difference_as_percent_of_the_mean_size": 2.3, "mean_absolute_difference_in_changes_between_members_as_percent_of_their_mean_size": 9.1}, "B2GP-PLYP-D3(BJ) against ωB97M-V": {"on_each_member's_sign": {"agree": 3, "disagree": 0}, "on_each_pair's_order": {"agree": 3, "disagree": 0}, "mean_difference": -0.01, "mean_absolute_difference_as_percent_of_the_mean_size": 0.7, "mean_absolute_difference_in_changes_between_members_as_percent_of_their_mean_size": 1.8}, "CCSD(T) against ωB97M-V": {"on_each_member's_sign": {"agree": 3, "disagree": 0}, "on_each_pair's_order": {"agree": 3, "disagree": 0}, "mean_difference": -0.0867, "mean_absolute_difference_as_percent_of_the_mean_size": 5.9, "mean_absolute_difference_in_changes_between_members_as_percent_of_their_mean_size": 2.7}}}]}